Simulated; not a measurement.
{"material": "amorphous Si₈₅B₁₅ oxynitride with 85% N", "nominal_atomic_percent": {"B": 6.38, "N": 48.84, "O": 8.62, "Si": 36.16}, "how_its_cells_were_made": "The learned potential PET-MAD-S 1.6 cooled 6 melts of about 100 atoms (starting temperature 4000 to 4300 K) at 110 to 120 K/ps, with its pressure corrected to DFT's, to 45% of their starting temperature, and then to 300 K in a few ps. VASP, in r²SCAN+rVV10 without spin, then relaxed each glass's atoms and volume at 0 K. Springs kept the hot anions from pairing. So fast a quench leaves more disorder than a real glass has, and the composition may really crystallise or unmix.", "cell": "Number 3 of 6. One cell's values scatter about the glass's.", "atoms_in_the_cell": {"B": 6, "N": 48, "O": 9, "Si": 36}, "structure": {"method": "A learned potential's quench, last relaxed in r²SCAN+rVV10 by our DFT code.", "cubic_cell_side_angstrom": 10.235, "positions_angstrom": {"B": [[9.49, 9.18, 6.27], [3.23, 10.23, 8.55], [2.62, 6.05, 0.06], [0.99, 8.63, 4.4], [3.98, 1.64, 1.65], [9.36, 1.0, 1.66]], "N": [[9.25, 0.24, 5.55], [3.43, 1.75, 0.31], [3.14, 0.69, 2.47], [6.05, 1.99, 9.49], [2.01, 3.55, 1.51], [7.41, 8.79, 4.58], [7.57, 4.2, 8.42], [0.42, 8.39, 5.81], [4.79, 10.02, 4.44], [0.56, 1.23, 1.45], [8.86, 3.6, 5.35], [10.03, 4.46, 10.21], [6.61, 3.6, 3.65], [2.38, 5.08, 9.25], [8.65, 8.8, 7.39], [4.73, 3.74, 8.6], [1.36, 1.41, 6.61], [10.05, 4.88, 7.78], [1.21, 7.47, 3.52], [9.24, 7.1, 1.78], [1.2, 9.99, 4.1], [0.43, 5.22, 5.14], [3.95, 2.22, 5.31], [1.82, 10.18, 8.91], [1.28, 2.59, 9.09], [5.65, 0.82, 1.79], [7.32, 6.09, 3.71], [5.91, 10.13, 6.66], [6.89, 1.36, 4.35], [4.44, 2.85, 2.41], [1.67, 6.06, 1.23], [3.7, 1.28, 7.95], [6.22, 7.8, 8.18], [8.16, 6.39, 6.35], [6.38, 2.59, 6.52], [8.43, 6.64, 9.28], [4.75, 5.54, 2.32], [9.82, 4.5, 2.73], [4.23, 6.26, 7.62], [0.76, 2.21, 4.04], [2.64, 4.65, 3.89], [2.79, 3.93, 6.72], [3.91, 6.82, 0.03], [1.46, 7.61, 8.43], [4.92, 5.09, 5.11], [7.15, 9.94, 9.43], [4.27, 9.21, 8.74], [2.67, 6.89, 5.69]], "O": [[6.41, 7.48, 0.93], [8.31, 1.43, 0.86], [9.48, 0.97, 8.3], [8.92, 0.3, 2.82], [1.4, 8.58, 0.92], [5.62, 7.46, 5.47], [4.46, 8.36, 2.31], [9.71, 9.17, 9.81], [7.65, 5.29, 1.24]], "Si": [[7.33, 2.94, 5.14], [4.89, 7.03, 1.43], [0.91, 4.26, 8.91], [4.45, 9.9, 2.81], [1.06, 8.8, 9.56], [3.61, 3.93, 5.18], [0.85, 1.21, 8.23], [1.51, 0.96, 2.91], [5.86, 9.12, 5.3], [1.52, 7.57, 6.83], [8.16, 0.09, 4.24], [1.76, 2.18, 0.47], [1.73, 6.06, 4.45], [7.9, 6.83, 0.62], [0.67, 4.62, 1.39], [5.43, 1.29, 5.7], [10.23, 3.76, 4.24], [3.41, 4.25, 2.37], [7.42, 7.13, 5.0], [4.38, 2.21, 9.25], [8.83, 4.95, 9.08], [0.54, 0.96, 5.2], [8.57, 5.66, 2.55], [5.93, 2.21, 2.95], [6.81, 0.96, 0.33], [4.59, 7.45, 8.78], [3.54, 4.76, 8.06], [2.91, 2.15, 6.71], [4.33, 6.45, 5.96], [6.35, 3.2, 8.19], [5.93, 9.49, 8.25], [7.84, 7.31, 7.84], [9.36, 5.04, 6.26], [8.71, 9.85, 8.75], [5.86, 5.13, 3.61], [0.77, 7.4, 1.85]]}}, "density": {"method": "The volume that VASP's r²SCAN+rVV10 gave after the learned potential's quench.", "known_error": "It was 4% from the measured density (root mean square) in 45 oxide glasses and dense films.", "g_per_cm3": 2.93}, "thermal_conductivity": {"method": "Calculated by the harmonic theory of Allen and Feldman, in r²SCAN+rVV10 without spin, by our plane-wave PAW DFT code. That relaxed the cell's atoms again at its volume, to 0.003 eV/Å, and found its force constants by perturbation theory, at 500 eV and Γ. They were interpolated to 4×4×4 wavevectors, with the long-ranged forces of the Born charges. A mode's diffusivity sums its couplings to the others by the heat flux, and we gave that sum's delta function a Gaussian's standard deviation of 1.9 meV, which is four spacings of the lower half of the modes. The modes have Bose–Einstein statistics, and the structure is frozen at every temperature. Anharmonicity, the long free paths of sound waves, any electrons' heat and a film's interfaces are left out.", "known_error": "It usually reads low, and it failed its check on films. For about 55 bulk oxide glasses at room temperature, it gave a median 0.8 of the measured value, and 0.65 to 1.1 for eight in ten. About a quarter of those were measured as diffusivities, which we multiplied by our own heat capacities. For 19 oxide and nitride films the median was 0.8 too, but that range was 0.5 to 1.6, and it predicted the changes between one laboratory's films no better than assuming none. In–Zn and In–Ga–Zn oxides read 0.45 to 0.75, and no oxide of Hf or Zr could be checked. Other temperatures are nearly unchecked, and the cold values can be much lower still, as Si₃N₄'s was at 100 K.", "cautions": ["Some of these results are doubtful; see the notes after them."], "at_300_k_w_per_m_k": 1.4, "along_x_y_and_z_at_300_k_w_per_m_k": [1.39, 1.4, 1.41], "by_temperature_w_per_m_k": {"100 K": 0.501, "150 K": 0.817, "200 K": 1.06, "250 K": 1.25, "300 K": 1.4, "400 K": 1.6, "500 K": 1.72, "600 K": 1.8}, "notes_on_the_results": {"cautions": ["In this cell, halving or doubling the Gaussian changes the value at 100 K by 18%."]}}, "dielectric_response": {"method": "Perturbation theory in r²SCAN+rVV10 by our DFT code, on a shifted 2×2×2 mesh, with the ions' part from the harmonic modes at Γ. One soft mode can dominate that part in a cell.", "known_error": "These weren't themselves checked against measurements. In 356 oxide cells both constants were a median 2% above those of a method in VASP, whose static constant erred by about 25% against measured oxides. That one was 1.6 to 1.8 times too high for five of nine films with much La or Zr, and only 0.4 to 0.6 of the four highest measured constants, those of Nb₂O₅, SrTa₂O₆, LaLuO₃ and a bismuth borate.", "electronic_dielectric_constant": 3.9, "static_dielectric_constant": 7.96, "mean_born_charges_e": {"B": 2.3, "N": -2.4, "O": -2.01, "Si": 3.31}}, "run_times": ["r²SCAN+rVV10 relaxation, perturbation theory with a field and Allen–Feldman sums in our DFT code (99 atoms): 367 s on 16 vCPUs (AMD EPYC)."]}